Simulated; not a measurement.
{"formula": "LaAuO2", "space_group": "Immm", "property": "band gap under pressure", "method": {"name": "r²SCAN, from cells of slightly less and more volume with the shape and atoms relaxed, at 0 K", "program": "dft", "known_error": "In our tests of r²SCAN on nine mostly stiff crystals without moments, the gap's dE/d ln V was on average 1.0 eV from the measured one and its dE/dP 7 meV per GPa, though a soft crystal's error per GPa can be many times that."}, "notes": ["The slopes leave out spin–orbit coupling, which can change them.", "The remaining notes are on the crystal's structure and ground state.", "In our tests on compounds of Rh, Ir, Pd, Pt or Au with oxygen or a halogen, the gap in r²SCAN was typically 30 to 50% narrower than HSE06's, which may itself be too wide.", "With spin–orbit coupling a gap in r²SCAN is usually too narrow, so it needn't be nearer the real one than the gap without."], "caution": "The crystal's structure or ground state is in some doubt; see the notes after the results.", "values": {"gap_slope_with_pressure_meV_per_GPa": -57.3, "gap_slope_with_log_volume_eV": 4.46, "least_direct_gap_slope_with_log_volume_eV": 4.25, "hydrostatic_bulk_modulus_GPa": 77.8}, "structure": {"cell": {"a": 3.843, "b": 6.301, "c": 12.372}, "sites": [["La", "4i", 0, 0, 0.3016], ["Au", "4g", 0, 0.247, 0], ["O", "8l", 0, 0.2596, 0.1627]], "relaxed_in": "r²SCAN", "starting_structure": "a calculated one from the Alexandria database"}, "ground_state": {"method": "r²SCAN", "program": "dft", "energy_above_hull_meV_per_atom": 76, "band_gap_eV": 1.55, "band_gap_with_spin_orbit_eV": 1.36, "magnetic_order": "none"}, "notes_on_the_results": {"notes": ["With 2% less and more volume (steps of 0.02 in ln V), and the shape and atoms relaxed, the pressure changes by +1.64 and −1.47 GPa, which is a bulk modulus of 77.8 GPa. Each 1% of volume changes a by 0.40%, b by 0.54% and c by 0.06%.", "The r²SCAN gap changes by −92 meV when squeezed and by +86 meV when stretched, so dE/d ln V is 4.46 eV and dE/dP is −57.3 meV per GPa.", "The least direct gap changes by −91 meV when squeezed and by +79 meV when stretched, so its dE/d ln V is 4.25 eV and its dE/dP is −54.6 meV per GPa.", "The remaining notes are on the crystal's structure and ground state.", "Another structure of this formula, one from the Materials Project in space group P6_3/mmc, lies 14 meV per atom below the crystal."]}, "run_times": {"this_property": ["r²SCAN relaxation in a fixed cell, 6 runs (8 atoms, 240 k-points): from 4 s (1 step) to 12 s (5 steps) on 16 vCPUs (AMD EPYC), summing to 52 s.", "r²SCAN single point with band energies, 3 runs (8 atoms): from 8 s (72 k-points, bands at 33 k-points) to 10 s (60 k-points, bands at 33 k-points) on 4 vCPUs (AMD EPYC), summing to 26 s.", "Together these used 16 vCPU-minutes."]}}